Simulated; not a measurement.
{"formula": "C4H8Li2O8", "space_group": "P-1", "property": "surface energy and band edges", "of": {"face": "(1 -1 1)", "termination": "H (out of C2H3), with HO at 0.55 Å, HO at 0.72 Å, O at 1.60 Å, C2H2 (out of C2H3) at 1.82 Å and H at 1.97 Å beneath it as cut"}, "method": {"name": "r²SCAN+rVV10 on a slab, with HSE06 for the band edges that are marked so", "program": "dft", "known_error": "In our tests on ten faces, ionisation energies were on average 0.4 eV off in HSE06 and 0.8 in r²SCAN, and up to 1.1 and 1.7 too low (MgO), and seven faces' affinities 0.3 and 0.4 eV off on average, and up to 0.9 and 1.2; the surface energy is untested."}, "notes": ["Layers, chains or molecules can stay where the learned potential left them, with forces under the limit, so the outer atoms' moves are unsure.", "The cut isn't flat, but goes round some atoms.", "The cut breaks 2.5 Li–O (1.84 Å) bonds per nm², besides 7.4 H···O (1.65 to 1.76 Å) hydrogen bonds, for the two new faces together.", "The slab is bare and stoichiometric. A learned potential (PET-OMat) chose its cut and starting positions, from which r²SCAN+rVV10 relaxed it, with its middle held. A reconstruction may have been missed.", "The remaining notes are on the crystal's structure and ground state.", "The gap in r²SCAN+rVV10 is typically 20 to 30% too narrow, by our tests."], "caution": "Some of these results are doubtful; see the notes after them.", "structure": {"cell": {"a": 6.07, "b": 7.18, "c": 8.918, "alpha": 103.93, "beta": 91.16, "gamma": 100.55}, "sites": [["Li", "2i", 0.1472, 0.3957, 0.395], ["Li", "2i", 0.1608, 0.0025, 0.7727], ["H", "2i", 0.0984, 0.2337, 0.1085], ["H", "2i", 0.1371, 0.7062, 0.8523], ["H", "2i", 0.1344, 0.5829, 0.1282], ["H", "2i", 0.2226, 0.1633, 0.5191], ["H", "2i", 0.2565, 0.9187, 0.1267], ["H", "2i", 0.4497, 0.3071, 0.5526], ["H", "2i", 0.4684, 0.4872, 0.1985], ["H", "2i", 0.4582, 0.0728, 0.3495], ["C", "2i", 0.1028, 0.7469, 0.3566], ["C", "2i", 0.2496, 0.6754, 0.2253], ["C", "2i", 0.3807, 0.8447, 0.1669], ["C", "2i", 0.4948, 0.2369, 0.9741], ["O", "2i", 0.0096, 0.1282, 0.6586], ["O", "2i", 0.0128, 0.7554, 0.812], ["O", "2i", 0.1002, 0.6702, 0.4693], ["O", "2i", 0.2851, 0.1837, 0.9679], ["O", "2i", 0.3381, 0.2349, 0.4668], ["O", "2i", 0.3872, 0.5641, 0.2811], ["O", "2i", 0.3858, 0.6446, 0.9132], ["O", "2i", 0.4654, 0.0236, 0.7185]], "relaxed_in": "r²SCAN+rVV10", "starting_structure": "a measured one from the Crystallography Open Database", "slab": {"atoms": 220, "thickness_A": 22.9, "surface_cell": {"a": 8.51, "b": 10.01, "gamma": 71.5}}}, "values": {"surface_energy_J_per_m2": 0.34, "ionisation_energy_eV": 6.64, "electron_affinity_eV": 1.5, "ionisation_energy_hse06_eV": 7.45, "electron_affinity_hse06_eV": 1.0, "gap_at_face_eV": 5.14, "tensile_surface_stress_averaged_over_directions_N_per_m": 0.2, "outer_atoms_move_out_from_slab_middle_A": {"H": -0.64}}, "ground_state": {"method": "r²SCAN+rVV10", "program": "dft", "energy_above_hull_meV_per_atom": 91, "magnetic_order": "none"}, "notes_on_the_results": {"notes": ["Relaxing moves H atoms by up to 4.6 Å, so the values are of a face that has rearranged, and may no longer end as it was cut."]}, "run_times": {"this_property": ["The learned potential PET-OMat, first guess at the structure, which DFT may not use (44 atoms): 16 s on 4 vCPUs (Intel Xeon).", "The learned potential PET-OMat, screening and relaxations of candidate slabs, 5 runs: from 12 s (at most 128 atoms) to 18 min (at most 200 atoms, 1 face) on 16 vCPUs, summing to 59 min.", "r²SCAN+rVV10 relaxation in a fixed cell, 7 runs (cell with vacuum): from 31 s (88 atoms, 6 k-points, 9 steps) to 3.9 min (264 atoms, 3 k-points, 13 steps) on 16 vCPUs, summing to 10 min.", "r²SCAN+rVV10 single point, 13 runs: from 8 s (44 atoms, 36 k-points) to 82 s (264 atoms, 8 k-points, cell with vacuum) on 16 vCPUs, summing to 6.9 min.", "r²SCAN+rVV10 single point with band energies, 5 runs: from 5 s (44 atoms, 24 k-points, bands at 1 k-point) to 2.4 min (220 atoms, 6 k-points, bands at 17 k-points, cell with vacuum) on 16 vCPUs, summing to 5.6 min.", "HSE06 single point with band energies (44 atoms, 18 k-points, bands at 3 k-points): 28 s on 16 vCPUs (AMD EPYC).", "HSE06 single point, 3 runs (cell with vacuum): from 28 s (88 atoms, 4 k-points) to 1.9 min (176 atoms, 2 k-points) on 16 vCPUs, summing to 3.6 min.", "Together these used 23 vCPU-hours.", "These runs were for 4 cuts of its faces together."]}}